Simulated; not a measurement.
{"formula": "C11H16Cl4", "space_group": "P2_1", "property": "refractive index and optical absorption", "method": {"name": "r²SCAN+rVV10 by independent particles, moved to HSE06's gap, without excitons, local fields, phonons or spin–orbit coupling", "program": "dft", "known_error": "In our tests on three crystals of molecules or rare-gas atoms the refractive index was 6 to 9% too high, partly because their relaxed cells are denser than the measured ones."}, "notes": ["The onsets rest on HSE06's gap, which is too narrow in such crystals, and leave out excitons, which lower a real edge and so take back much of that error, or reverse it. In our two tests, that gap lay 0.3 and 0.4 eV above the measured edge of absorption.", "Coordinates of k are in the reciprocal axes of the conventional cell.", "The remaining notes are on the crystal's structure and ground state.", "In a crystal of molecules, the gap in r²SCAN+rVV10 was typically 35 to 45% narrower than by G₀W₀ in our tests."], "caution": "Some of these results are doubtful; see the notes after them.", "values": {"refractive_index_at_long_wavelengths": 1.68, "electronic_permittivity": 2.83, "refractive_index_at_589_nm": 1.7, "refractive_index_at_589_nm_by_polarisation": {"at 22° from a": 1.68, "along b": 1.71, "at 16° from c": 1.72}, "birefringence_at_long_wavelengths": 0.031, "birefringence_at_589_nm": 0.035, "abbe_number": 46, "onset_of_direct_absorption_at_1_per_μm_eV": 4.79, "onset_above_band_gap_eV": 0.02, "onset_of_direct_absorption_at_10_per_μm_eV": 5.1, "direct_absorption_at_589_nm_per_μm": 0, "efficiency_of_an_ideal_solar_cell_0.5_μm_thick_by_direct_absorption_percent": 0.0}, "structure": {"cell": {"a": 6.524, "b": 9.999, "c": 9.733, "beta": 95.9}, "sites": [["C", "2a", 0.0317, 0.0002, 0.481], ["C", "2a", 0.0863, 0, 0.3347], ["C", "2a", 0.0774, 0.8708, 0.2557], ["C", "2a", 0.1536, 0.1117, 0.2792], ["C", "2a", 0.198, 0.5013, 0.501], ["C", "2a", 0.2001, 0.9922, 0.0533], ["C", "2a", 0.2241, 0.1216, 0.1385], ["C", "2a", 0.2292, 0.8695, 0.1468], ["C", "2a", 0.3067, 0.1173, 0.8458], ["C", "2a", 0.3008, 0.8678, 0.8426], ["C", "2a", 0.3343, 0.9914, 0.9325], ["H", "2a", 0.079, 0.3544, 0.7938], ["H", "2a", 0.0416, 0.989, 0.0021], ["H", "2a", 0.0955, 0.9118, 0.5365], ["H", "2a", 0.0957, 0.0889, 0.5355], ["H", "2a", 0.1443, 0.1251, 0.8056], ["H", "2a", 0.1389, 0.8639, 0.8003], ["H", "2a", 0.1098, 0.7871, 0.3273], ["H", "2a", 0.1646, 0.203, 0.3401], ["H", "2a", 0.1425, 0.2042, 0.0825], ["H", "2a", 0.2093, 0.7773, 0.0867], ["H", "2a", 0.3498, 0.2073, 0.9048], ["H", "2a", 0.3372, 0.7755, 0.8991], ["H", "2a", 0.3989, 0.112, 0.7586], ["H", "2a", 0.3957, 0.8733, 0.7568], ["H", "2a", 0.3867, 0.1518, 0.1504], ["H", "2a", 0.3866, 0.8695, 0.1976], ["Cl", "2a", 0.2306, 0.5024, 0.3193], ["Cl", "2a", 0.3204, 0.6458, 0.5778], ["Cl", "2a", 0.3277, 0.3566, 0.5739], ["Cl", "2a", 0.3887, 0.4885, -0.0048]], "relaxed_in": "r²SCAN+rVV10", "starting_structure": "a measured one from the Crystallography Open Database"}, "ground_state": {"method": "r²SCAN+rVV10", "program": "dft", "energy_above_hull_meV_per_atom": 109, "magnetic_order": "none"}, "notes_on_the_results": {"notes": ["Every transition is moved up by 1.07 eV, which makes the least direct gap 4.79 eV, as in HSE06. That is also its band gap, to within 0.02 eV.", "The transition across r²SCAN+rVV10's least direct gap, at a point near k = (0.22, 0, 0.25), is weak: its Kane energy 2|p|²/m is 0.04 eV, as a mean over polarisations. The first transition at that point whose mean Kane energy is 1 eV or more lies 2.07 eV higher.", "Some polarisation reaches 1 per μm at 4.79 eV, but from 5.26 to 5.69 eV none does, and only at 6.22 eV do they all. The first polarisation lies at 34° from c and the last at 21° from a, 71° apart. In between, the strongest absorption falls back to 0.00 per μm, at 5.38 eV.", "Up to 12 eV, the mean ε₂, smoothed by 0.1 eV, has 5 peaks, of which the lowest in energy and the most prominent are 0.54 at 5.0 eV, 1.8 at 6.9 eV, 1.5 at 8.0 eV and 4.4 at 11.8 eV.", "A weaker band lies below the main absorption, and the onset at 1 per μm may be either's.", "The remaining notes are on the crystal's structure and ground state.", "Its volume ends 9% smaller and its cell's c ends 9% shorter than in the measured structure from which it began. The calculation leaves out thermal and zero-point expansion."]}, "run_times": {"this_property": ["HSE06 single point with band energies (62 atoms, 12 k-points, bands at 7 k-points): 80 s on 16 vCPUs (Intel Xeon).", "r²SCAN+rVV10 single point with independent-particle optics (62 atoms, 36 k-points, 240 bands, k·p interpolation between the k-points): 59 s on 16 vCPUs (Intel Xeon).", "r²SCAN+rVV10 single point with independent-particle optics (62 atoms, 36 k-points, 1 k-point for the optics, 94 empty bands): 52 s on 16 vCPUs (Intel Xeon).", "Together these used 51 vCPU-minutes."]}}